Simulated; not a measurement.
{"formula": "MgNi4Sn", "space_group": "F-43m", "property": "electric field gradients and quadrupole couplings", "method": {"name": "r²SCAN", "program": "our DFT code", "known_error": "In our tests on 74 crystals, 83 quadrupole couplings of various elements lay typically 10% from the measured ones, and within 25% four times in five, though small ones can be far off."}, "notes": ["The gradients are for atoms at rest. Vzz is the tensor's principal value of largest size. A coupling is the size of eQVzz/h, for the isotope's tabulated quadrupole moment Q (Stone, IAEA, INDC(NDS)-0833, 2021).", "Spin–orbit coupling is left out, which can move the gradients at and beside Sn. In our tests it moved some heavy elements' by next to nothing, and Bi's in Bi₂Se₃ by over half.", "The gradient at Ni is less sure than the known error says. In our repeats of gradients over 0.3 × 10²¹ V/m² that passed our other checks, our DFT code's and VASP's sizes differed by over a quarter at 17 of 48 sites of Ni and 12 of 44 of Ir, against 4% of all others."], "values": {"sites": {"Mg": {"Vzz_1e21_V_per_m2": 0.0}, "Ni": {"Vzz_1e21_V_per_m2": -4.25, "asymmetry": 0.0, "Vzz_axis": "along ⟨111⟩", "isotope": "61Ni", "quadrupole_coupling_size_MHz": 16.7, "highest_NQR_line_MHz": 8.33}, "Sn": {"Vzz_1e21_V_per_m2": 0.0}}}, "structure": {"cell": {"a": 6.8}, "sites": [["Mg", "4a", 0, 0, 0], ["Ni", "16e", 0.6249, 0.6249, 0.6249], ["Sn", "4c", 0.25, 0.25, 0.25]], "relaxed_in": "r²SCAN", "starting_structure": "a calculated one from the Alexandria database"}, "ground_state": {"method": "r²SCAN", "program": "our DFT code", "energy_above_hull_meV_per_atom": 61, "magnetic_order": "none"}, "notes_on_the_results": {"notes": ["Among the atoms of Ni, Vzz lies along 4 different directions.", "By Löwdin's projections, Ni's d orbitals hold 8.93 electrons, and dxy + dx²−y² − (dxz + dyz)/2 − dz² is +0.10, with z along the axis of Vzz. These counts move charge from anions to cations, so they compare only between sites with like neighbours, and to about 0.03 electron. A positive imbalance makes Vzz more positive, but uneven p orbitals, which aren't counted, often outweigh it."]}, "run_times": {"this_property": ["Our DFT code, r²SCAN single point with electric field gradients, 2 runs (6 atoms): 12 s (13×13×13 k-mesh) and 13 s (17×17×17 k-mesh) on 4 vCPUs (AMD EPYC).", "Our DFT code, r²SCAN single point (6 atoms, 10×10×10 k-mesh): 13 s on 4 vCPUs (AMD EPYC).", "Together these used 2.5 vCPU-minutes."]}}